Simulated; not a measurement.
{"formula": "Ta2PtGa3", "space_group": "P6_3/mmc", "property": "orbital make-up of the electronic states", "method": {"name": "r²SCAN, with Löwdin's projections of the states", "program": "our DFT code", "known_error": "In our tests on 61 crystals, our DFT code and VASP agreed within 0.05 eV on a centre and 1 point on a share nine times in ten, but another choice of orbitals often changes a share by 10 to 60% of itself, and typically moves a centre by 0.1 eV, or by 0.3 for an early metal's d and 0.7 for a metal's p."}, "notes": ["Our DFT code projects the states on free atoms' orbitals, made orthogonal by Löwdin's method, and our own script averages over energy, so counts and shares are approximate.", "A shell's centre is the mean energy of the middle 80% of its filled states, over all its element's atoms, and its marks are the means around their 10% and 90% points. Its count includes its share of the bonds, so a formally empty shell has one too.", "Energies are from the Fermi level, and states are counted down to −12 eV, or −17 for Ta 5d, Ga 4s and Ga 4p. A shell may have gaps between its marks, so its centre is a mean and needn't be a level. Weight in a distant band can pull a mark far out, and the centre too.", "Densities of states are of both spins, and are converged to about 5%, except beside narrow peaks and in dips. Those at the Fermi level are averaged over about 0.1 eV, so beside a steep edge they take in its tail.", "The rest of the states lies in shells that aren't named, such as most elements' outer s, or in no orbital, as between the atoms. Most metals' empty p shells aren't projected on, so their neighbours' counts and shares take in part of that weight.", "These states are calculated without spin–orbit coupling, which would split Pt 5d and Ta 5d."], "values": {"filled_shells": {"Ta 5d": {"electrons_per_atom": 4.1, "centre_eV": -2.23, "lower_mark_eV": -6.1, "upper_mark_eV": -0.6}, "Pt 5d": {"electrons_per_atom": 8.9, "centre_eV": -4.52, "lower_mark_eV": -6.4, "upper_mark_eV": -2.0}, "Ga 4s": {"electrons_per_atom": 0.9, "centre_eV": -8.23, "lower_mark_eV": -11.4, "upper_mark_eV": -3.3}, "Ga 4p": {"electrons_per_atom": 2.4, "centre_eV": -4.74, "lower_mark_eV": -9.5, "upper_mark_eV": -1.4}}, "states_at_the_fermi_level_per_eV_per_atom": 0.3, "mean_states_per_eV_per_atom_in_ranges_from_the_fermi_level": {"−1.5 to 0 eV": 0.61, "−0.3 to 0 eV": 0.28, "0 to 0.3 eV": 0.32, "0 to 1.5 eV": 0.27}, "shares_at_the_fermi_level_percent": {"Ta 5d": 62, "Ga 4p": 18, "Pt 5d": 12, "Ga 4s": 2, "the rest": 7}, "states_at_the_fermi_level_per_eV_per_atom_of_its_element": {"Ta 5d": 0.55, "Pt 5d": 0.21, "Ga 4s": 0.01, "Ga 4p": 0.11}}, "structure": {"cell": {"a": 5.141, "c": 8.042}, "sites": [["Ta", "4f", "1/3", "2/3", 0.073], ["Pt", "2a", 0, 0, 0], ["Ga", "6h", 0.8266, 0.6532, 0.25]], "relaxed_in": "r²SCAN", "starting_structure": "a calculated one from the Alexandria database"}, "ground_state": {"method": "r²SCAN", "program": "our DFT code", "energy_above_hull_meV_per_atom": 55, "magnetic_order": "none"}, "notes_on_the_results": {"notes": ["Within 1.5 eV of the Fermi level the density of states, per eV and atom and averaged over about 0.1 eV, is highest (0.96) at −1.30 eV. It stays above half of that from −1.53 to −0.43 eV, which reaches beyond those 1.5 eV. Within 1.5 eV of the Fermi level it is lowest (0.14) at +0.70 eV."]}, "run_times": {"this_property": ["Our DFT code, r²SCAN single point with density of states (12 atoms, 320 k-points, 1,800-point k-mesh for the density of states): 15 s on 16 vCPUs (AMD EPYC)."]}}